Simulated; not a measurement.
{"formula": "Mn2Ti3O8", "space_group": "C2/m", "property": "infrared spectrum", "method": {"name": "r²SCAN+U (U = 1.7 eV on Mn and 1.4 eV on Ti), from the harmonic vibrations at Γ and the Born charges, with those charges from Berry phases, and with the electronic permittivity in HSE06", "program": "dft", "known_error": "In our tests of r²SCAN on 200 measured infrared and Raman lines of 41 crystals, half of the frequencies were within 1.6% and nine in ten within 7%, soft ones worst, but no intensity was compared with a measurement; none of those tests was on a magnet."}, "notes": ["In our tests HSE06's electronic permittivity was 5% below the measured one in MnO, and 7 to 25% below PBEsol+U's in four oxides.", "By symmetry, the optical modes are 10Ag + 8Bg, seen in Raman spectra alone; and 7Au + 11Bu, seen in infrared spectra alone.", "Only a few kinds of bond are examined in naming a mode's motion, so it may also stretch others.", "The lines are at their harmonic, transverse frequencies. Stability away from Γ wasn't calculated. Intensities are areas, averaged over directions and for a mole of the formula as it's written. A relative one has the largest as 100, and is null where symmetry forbids the line. Brackets give the direction of the field that is absorbed. Only the main shares of the kinetic energy are given.", "The remaining notes are on the crystal's structure and ground state.", "In our tests on oxides of divalent Mn or Ni, the gap in r²SCAN with a U was mostly too narrow, by up to 1.8 eV.", "r²SCAN+U can choose the wrong magnetic order, or give one to a crystal that really has none."], "structure": {"cell": {"a": 10.562, "b": 5.985, "c": 5.001, "beta": 111.04}, "sites": [["Mn", "4i", 0.2795, 0, 0.845], ["Ti", "2a", 0, 0, 0], ["Ti", "4h", 0, 0.2661, 0.5], ["O", "4i", 0.1042, 0, 0.413], ["O", "4i", 0.3953, 0, 0.5705], ["O", "8j", 0.1116, 0.2245, 0.9016]], "relaxed_in": "r²SCAN+U (U = 1.7 eV on Mn and 1.4 eV on Ti)", "starting_structure": "a calculated one from the Alexandria database"}, "values": {"infrared_active_lines": 18, "strongest_line_cm-1": 226, "its_intensity_km_per_mol": 4351, "total_intensity_km_per_mol": 16571, "highest_polar_longitudinal_frequency_cm-1": 758, "lines": [{"frequency_cm-1": 103, "symmetry": "Bg", "relative_intensity": null, "raman_active": true, "kinetic_energy": "Ti 70%, Mn 26%"}, {"frequency_cm-1": 141, "symmetry": "Bu (⊥ b)", "relative_intensity": 10, "raman_active": false, "kinetic_energy": "Ti 94%"}, {"frequency_cm-1": 164, "symmetry": "Au (∥ b)", "relative_intensity": 2, "raman_active": false, "kinetic_energy": "Mn 53%, Ti 43%"}, {"frequency_cm-1": 169, "symmetry": "Ag", "relative_intensity": null, "raman_active": true, "kinetic_energy": "Mn 94%"}, {"frequency_cm-1": 170, "symmetry": "Ag", "relative_intensity": null, "raman_active": true, "kinetic_energy": "Mn 98%"}, {"frequency_cm-1": 170, "symmetry": "Bg", "relative_intensity": null, "raman_active": true, "kinetic_energy": "Mn 49%, Ti 41%"}, {"frequency_cm-1": 186, "symmetry": "Bu (⊥ b)", "relative_intensity": 4, "raman_active": false, "kinetic_energy": "Mn 70%, Ti 19%"}, {"frequency_cm-1": 192, "symmetry": "Bu (⊥ b)", "relative_intensity": 29, "raman_active": false, "kinetic_energy": "Mn 54%, O 37%"}, {"frequency_cm-1": 226, "symmetry": "Au (∥ b)", "relative_intensity": 61, "raman_active": false, "kinetic_energy": "Ti 44%, O 40%, Mn 16%", "motion": "stretches Ti–O"}, {"frequency_cm-1": 226, "symmetry": "Bu (⊥ b)", "relative_intensity": 100, "raman_active": false, "kinetic_energy": "O 57%, Ti 35%", "motion": "stretches Ti–O"}, {"frequency_cm-1": 238, "symmetry": "Bg", "relative_intensity": null, "raman_active": true, "kinetic_energy": "O 91%"}, {"frequency_cm-1": 254, "symmetry": "Ag", "relative_intensity": null, "raman_active": true, "kinetic_energy": "O 94%"}, {"frequency_cm-1": 301, "symmetry": "Bg", "relative_intensity": null, "raman_active": true, "kinetic_energy": "Ti 52%, O 26%, Mn 23%"}, {"frequency_cm-1": 306, "symmetry": "Au (∥ b)", "relative_intensity": 4, "raman_active": false, "kinetic_energy": "O 91%"}, {"frequency_cm-1": 315, "symmetry": "Bu (⊥ b)", "relative_intensity": 0, "raman_active": false, "kinetic_energy": "O 84%"}, {"frequency_cm-1": 316, "symmetry": "Au (∥ b)", "relative_intensity": 68, "raman_active": false, "kinetic_energy": "Ti 52%, O 48%", "motion": "stretches Ti–O"}, {"frequency_cm-1": 334, "symmetry": "Bu (⊥ b)", "relative_intensity": 10, "raman_active": false, "kinetic_energy": "O 92%"}, {"frequency_cm-1": 393, "symmetry": "Ag", "relative_intensity": null, "raman_active": true, "kinetic_energy": "O 99%"}, {"frequency_cm-1": 397, "symmetry": "Bg", "relative_intensity": null, "raman_active": true, "kinetic_energy": "O 94%", "motion": "stretches Ti–O"}, {"frequency_cm-1": 414, "symmetry": "Bg", "relative_intensity": null, "raman_active": true, "kinetic_energy": "O 86%", "motion": "stretches Ti–O"}, {"frequency_cm-1": 425, "symmetry": "Au (∥ b)", "relative_intensity": 16, "raman_active": false, "kinetic_energy": "O 98%", "motion": "stretches Ti–O"}, {"frequency_cm-1": 439, "symmetry": "Ag", "relative_intensity": null, "raman_active": true, "kinetic_energy": "Ti 52%, O 46%"}, {"frequency_cm-1": 441, "symmetry": "Bg", "relative_intensity": null, "raman_active": true, "kinetic_energy": "O 97%", "motion": "stretches Ti–O"}, {"frequency_cm-1": 445, "symmetry": "Bu (⊥ b)", "relative_intensity": 0, "raman_active": false, "kinetic_energy": "Ti 55%, O 45%"}, {"frequency_cm-1": 465, "symmetry": "Ag", "relative_intensity": null, "raman_active": true, "kinetic_energy": "O 100%", "motion": "stretches Ti–O"}, {"frequency_cm-1": 480, "symmetry": "Bu (⊥ b)", "relative_intensity": 9, "raman_active": false, "kinetic_energy": "O 95%", "motion": "stretches Ti–O"}, {"frequency_cm-1": 482, "symmetry": "Au (∥ b)", "relative_intensity": 0, "raman_active": false, "kinetic_energy": "O 89%", "motion": "stretches Ti–O"}, {"frequency_cm-1": 520, "symmetry": "Bu (⊥ b)", "relative_intensity": 38, "raman_active": false, "kinetic_energy": "Ti 51%, O 46%", "motion": "stretches Ti–O"}, {"frequency_cm-1": 526, "symmetry": "Ag", "relative_intensity": null, "raman_active": true, "kinetic_energy": "O 77%, Ti 23%"}, {"frequency_cm-1": 570, "symmetry": "Bu (⊥ b)", "relative_intensity": 2, "raman_active": false, "kinetic_energy": "O 79%, Ti 21%", "motion": "stretches Ti–O"}, {"frequency_cm-1": 575, "symmetry": "Bg", "relative_intensity": null, "raman_active": true, "kinetic_energy": "O 93%", "motion": "stretches Ti–O"}, {"frequency_cm-1": 589, "symmetry": "Ag", "relative_intensity": null, "raman_active": true, "kinetic_energy": "O 85%, Ti 15%", "motion": "stretches Ti–O"}, {"frequency_cm-1": 616, "symmetry": "Bu (⊥ b)", "relative_intensity": 24, "raman_active": false, "kinetic_energy": "O 81%, Ti 19%", "motion": "stretches Ti–O"}, {"frequency_cm-1": 647, "symmetry": "Au (∥ b)", "relative_intensity": 2, "raman_active": false, "kinetic_energy": "O 96%", "motion": "stretches Ti–O"}, {"frequency_cm-1": 669, "symmetry": "Ag", "relative_intensity": null, "raman_active": true, "kinetic_energy": "O 99%", "motion": "stretches Ti–O"}, {"frequency_cm-1": 691, "symmetry": "Ag", "relative_intensity": null, "raman_active": true, "kinetic_energy": "O 95%", "motion": "stretches Ti–O"}]}, "ground_state": {"method": "r²SCAN+U", "program": "dft", "energy_above_hull_meV_per_atom": 35, "magnetic_order": "antiferromagnetic"}, "notes_on_the_results": {"notes": ["The Born charges, as means over directions and each element's atoms, are 2.61 for Mn, 5.08 for Ti and −2.56 for O. A line's dipole needn't follow from the mean Born charges, since their principal values run from 2.23 to 3.32 for Mn, from 2.81 to 7.73 for Ti and from −3.69 to −1.09 for O."]}, "run_times": {"this_property": ["r²SCAN+U finite-difference Γ-point phonons with their ground state (26 atoms, 64 k-points, spin-polarised): 16 min on 16 vCPUs (AMD EPYC 9R45).", "r²SCAN+U single point with Berry-phase polarisation, 15 runs (26 atoms, 5×5×5 k-mesh, spin-polarised): 81 s to 6.8 min each on 16 vCPUs, summing to 44 min.", "r²SCAN+U single point with Berry-phase polarisation, 9 runs (26 atoms, 5×5×5 k-mesh, spin-polarised): 21 to 31 s each on one H100 GPU, summing to 4.1 min.", "HSE06 single point (26 atoms, 18 k-points, spin-polarised): 48 s on 16 vCPUs (AMD EPYC).", "HSE06 DFPT permittivity and Born charges with their ground state (26 atoms, 18 k-points, spin-polarised): 20 min on 32 vCPUs (AMD EPYC).", "Together these used 27 vCPU-hours and 4.1 min of an H100."]}}